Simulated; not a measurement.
{"formula": "RbFeZrSe3", "space_group": "P2_1/m", "property": "refractive index and optical absorption", "method": {"name": "r²SCAN+rVV10 by independent particles, moved to HSE06's gap, without excitons, local fields, phonons or spin–orbit coupling", "program": "dft", "known_error": "We have no test on magnets, and in our tests on 54 other crystals with direct gaps over 1.2 eV, it missed the refractive index measured below the gap by 3% on average."}, "notes": ["HSE06 can open a false gap in a magnetic chalcogenide, pnictide or intermetallic compound of V, Cr, Fe, Co or Ni that is really a metal, or make a real gap far too wide: in one of our tests three times the measured one.", "The onsets share the error of HSE06's gap. In our tests on 44 magnetic insulators of 3d metals, HSE06 missed the measured gap, mostly an edge of absorption, by 0.7 eV on average, and was usually too wide.", "The remaining notes are on the crystal's structure and ground state.", "r²SCAN's large moments can open a gap in a chalcogenide or pnictide of Fe, Co or Ni that is really a metal, as FeSe is, though a real gap may also be over twice as wide.", "r²SCAN+rVV10 can choose the wrong magnetic order, or give one to a crystal that really has none."], "caution": "Some of these results are doubtful; see the notes after them.", "values": {"refractive_index_at_long_wavelengths": 2.81, "electronic_permittivity": 7.92, "refractive_index_at_589_nm": 3.1, "refractive_index_at_589_nm_by_polarisation": {"at 28° from c": 2.54, "at 52° from a": 3.19, "along b": 3.53}, "birefringence_at_long_wavelengths": 0.598, "birefringence_at_589_nm": 0.987, "abbe_number": null, "onset_of_direct_absorption_at_1_per_μm_eV": 0.94, "onset_above_band_gap_eV": 0.01, "onset_of_direct_absorption_at_10_per_μm_eV": 1.99, "direct_absorption_at_589_nm_per_μm": 15, "efficiency_of_an_ideal_solar_cell_0.5_μm_thick_by_direct_absorption_percent": 27.8}, "structure": {"cell": {"a": 8.993, "b": 3.887, "c": 9.778, "beta": 114.09}, "sites": [["Rb", "2e", 0.2347, 0.25, 0.2534], ["Fe", "2e", 0.095, 0.25, 0.6156], ["Zr", "2e", 0.6944, 0.25, 0.1594], ["Se", "2e", 0.1115, 0.25, 0.8691], ["Se", "2e", 0.5246, 0.25, 0.8507], ["Se", "2e", 0.7928, 0.25, 0.4642]], "relaxed_in": "r²SCAN+rVV10", "starting_structure": "a calculated one from the Alexandria database"}, "ground_state": {"method": "r²SCAN+rVV10", "program": "dft", "energy_above_hull_meV_per_atom": 0, "magnetic_order": "antiferromagnetic"}, "notes_on_the_results": {"notes": ["Every transition is moved up by 0.57 eV, which makes the least direct gap 0.92 eV, as in HSE06. That is also its band gap.", "The transition across r²SCAN+rVV10's least direct gap is weak: its Kane energy 2|p|²/m is 0.02 eV, as a mean over polarisations. The first transition at that point whose mean Kane energy is 1 eV or more lies 1.43 eV higher.", "Some polarisation reaches 1 per μm at 0.92 eV, and at 1.23 eV all of them do, a spread of 0.31 eV. The first polarisation lies at 45° from c and the last at 27° from a, 84° apart.", "Up to 8 eV, the mean ε₂, smoothed by 0.1 eV, has peaks of 5.6 at 2.5 eV, 7.1 at 3.3 eV, 4.9 at 4.2 eV and 7.4 at 6.5 eV.", "Light of 589 nm lies above the direct gap, so the index there is the real part of a complex one, which we haven't tested and which can change fast with the wavelength. The mean index doesn't rise from 656 nm to 486, where it is 3.13 and 2.76, so it has no Abbe number.", "Sunlight (AM1.5G) offers 51.9 mA/cm² above the band gap of 0.92 eV, of which a film 500 nm thick on a mirror, with no reflection at its front, absorbs 47.6. With only the radiative loss of a perfect absorber with that gap, a film's efficiency would be 27.8%. That is as uncertain as the absorption near the edge.", "The shift exceeds the gap that it corrects, so the strength of the absorption near the edge is uncertain. Where that absorption is strong, the index is uncertain too, even at long wavelengths. In a magnet one shift for all transitions is crude, and those within an ion's own shell, which colour many such crystals, are missing."]}, "run_times": {"this_property": ["HSE06 single point with band energies, 3 runs (24 atoms, 18 k-points, spin-polarised): from 51 s (bands at 8 k-points) to 3.4 min (bands at 7 k-points) on 32 vCPUs, summing to 5.9 min.", "PBEsol+U single point, 4 runs (24 atoms, 6 k-points, spin-polarised): 22 to 30 s each on 4 vCPUs (Intel Xeon), summing to 1.8 min.", "PBEsol+U search for the lowest filling of the orbitals (24 atoms, 6 k-points, spin-polarised, light settings): 4.3 min on 4 vCPUs (Intel Xeon).", "r²SCAN+rVV10 single point with independent-particle optics (24 atoms, 80 k-points, 40-point k-mesh for the optics, 323 bands, k·p interpolation between the k-points, spin-polarised): 3.4 min on 16 vCPUs (Intel Xeon).", "r²SCAN+rVV10 single point with independent-particle optics (24 atoms, 80 k-points, 1 k-point for the optics, 71 empty bands, spin-polarised): 4.5 min on 16 vCPUs (Intel Xeon).", "Together these used 5.7 vCPU-hours."]}}